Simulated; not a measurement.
{"fragment": "CH3CCHC", "formula": "C4H4", "face": "Ru(10-15)", "about": "Part of a network of reactions for the thermal atomic layer deposition of Ru on itself. The slab was cut from the crystal at rev-vdW-DF2's lattice (a = 2.711, c = 4.276 Å), and is 7.2 Å thick, with its lowest 50% of atoms held. It has narrow (0001) terraces, between steps of both close-packed sorts. In rev-vdW-DF2's tests of this slab with Cl, CO and an adatom, a finer k-mesh than the energies' moved an energy of adsorption by up to 0.01 eV (0.6%), a wider cell (where the site was the same) by 0.01 eV (0.6%), and more held layers by 0.13 eV (7.0%), where the percentages are of those energies' mean size.", "method": "Plane-wave PAW DFT. rev-vdW-DF2 made the structures and vibrations, from starts that learned potentials proposed, and r²SCAN+rVV10, optB88-vdW and RPBE are single points on those structures. optB88-vdW is close kin to rev-vdW-DF2, so their agreement shows little, and RPBE has no dispersion, so it binds large fragments too weakly. A star marks what is adsorbed. Each fragment is alone in its cell on a clean face, where a film that grows is crowded and rough. Energies are electronic, with no zero-point energy unless they say so. The slab is Ru80, with its lowest 40 atoms held, in a cell of 1.35 nm² by 25 Å, with a dipole correction. Its k-mesh is 2×2 shifted for structures and 3×3 for energies, which are extrapolated from a Gaussian smearing of 0.2 eV. Each energy had a search for lower electronic states. rev-vdW-DF2's also tested for a magnet, and the other methods have spin only where it found one. Free molecules and solids were relaxed in rev-vdW-DF2 too, in cells and meshes of their own, and each method has one cutoff for them and the slab. Atoms count as bonded within 1.22 times the sum of their covalent radii plus 0.1 Å, and hollows of different stacking aren't told apart. Wavenumbers are with the slab held still, so by the reduced mass the stretch of a bond to one of its atoms is too low, by up to about half where that atom is much the lighter.", "search": "The learned potential PET-MAD relaxed 112 starts, which were made by docking it at random sites. It then tried 64 changes to the lowest. Another learned potential relaxed 144 more starts. DFT relaxed 4 of the proposed structures.", "known_errors": ["Against 9 binding energies of H, O and small molecules on Ru, Rh and Ir, derived from measurements, the mean absolute error was 0.33 eV (29% of the mean size) in rev-vdW-DF2, 0.49 (43%) in r²SCAN+rVV10, 0.33 (29%) in optB88-vdW and 0.29 (25%) in RPBE. In rev-vdW-DF2, all of them were too strong. RPBE's error is mostly that of NH₃ and two alkanes, which it binds too weakly or not at all. In rev-vdW-DF2, 7 differences between them of over 0.2 eV (0.61 on average) were 25% off, and 100% had the right sign. So rev-vdW-DF2 missed our pass mark (0.2 eV and 25%, with differences under 50% off and 85% right in sign). Trends between faces are barely tested. No measured case had a halogen, a precursor or a large ligand, or was on Mo or a compound.", "A random 75 early fragments were searched again, about three times as hard and from another seed. In rev-vdW-DF2 that found a state over 0.1 eV lower (3% of a mean formation energy) in 6 of them, by at most 0.8 eV. The larger ones among them had had about 50 to 65 starts on PET-MAD, where later ones have 112."], "first_starts_that_became_something_else_on_PET-MAD": {"CH3CCC* + H*": 2}, "formation_energy_eV": {"reaction": "4 CH4(g) → CH3CCHC* + 6 H2(g)", "rev-vdW-DF2": 2.46, "r²SCAN+rVV10": 2.78, "optB88-vdW": 2.57, "RPBE": 3.86, "range": "1.40 eV, 48% of their mean size (0.32 eV without RPBE)", "signs": "agree"}, "in_rev-vdW-DF2": {"bonded": "C to 3 Ru; C to 1 Ru; C to 2 Ru", "bonds_to_the_slab_Å": {"C1–Ru(s)": [1.99, 2.04, 2.06], "C2–Ru(s)": [2.44], "C4–Ru(s)": [2.04, 2.22]}, "own_bonds_Å": {"C1–C2": 1.44, "C2–H3": 1.1, "C2–C4": 1.42, "C4–C5": 1.5, "C5–H6": 1.1, "C5–H7": 1.1, "C5–H8": 1.1}, "bader_charge_e": -0.75, "bader_charges_e": {"C1": -0.5, "C2": -0.08, "H3": 0.05, "C4": -0.29, "C5": 0.02, "H6": 0.02, "H7": 0.01, "H8": 0.02}, "work_function_eV": {"clean": 4.87, "with_it": 4.59}, "d_band_centre_of_the_bonded_atoms_when_clean_eV": -1.45, "largest_move_of_a_slab_atom_Å": 0.13, "wavenumbers_cm-1": "98 136 159 239 263 350 370 454 488 625 812 917 969 1055 1143 1200 1327 1339 1410 1425 2904 2956 2971 3013", "poses_and_their_eV_above_it_on_the_structures_mesh": [["C to 3 Ru; C to 1 Ru; C to 2 Ru", 0.0], ["C to 3 Ru; C to 1 Ru; C to 2 Ru", 0.33], ["C to 3 Ru; C to 1 Ru; C to 2 Ru", 0.39]], "structure_Å": "C1 0.00 0.00 -0.04; C2 0.82 -0.33 1.10; H3 0.42 -1.05 1.84; C4 1.98 0.43 1.40; C5 2.53 0.47 2.80; H6 3.60 0.70 2.82; H7 2.36 -0.50 3.31; H8 2.00 1.24 3.38; Ru(s) 0.56 -1.34 -1.49; Ru(s) 0.28 1.45 -1.44; Ru(s) -1.89 -0.19 -0.65; Ru(s) 2.85 -0.99 -0.07; Ru(s) 2.62 1.65 -0.10"}, "run_times": ["a search for a fragment's poses with the learned potential PET-MAD (88 atoms): 604 s on 16 vCPUs (AMD EPYC).", "relaxations with a learned potential, and not DFT (88 atoms): 28 s on one shared H100.", "rev-vdW-DF2 relaxation of a slab, 5 runs (80 to 88 atoms): 45 to 201 s each on 16 vCPUs (AMD EPYC).", "rev-vdW-DF2 single point on a slab, with a search for lower electronic states, 3 runs (80 to 88 atoms): 31 to 529 s each on 16 vCPUs (AMD EPYC).", "r²SCAN+rVV10 single point on a slab, with a search for lower electronic states, 2 runs (80 to 88 atoms): 170 to 235 s each on 16 vCPUs (AMD EPYC).", "optB88-vdW single point on a slab, with a search for lower electronic states, 2 runs (80 to 88 atoms): 45 to 128 s each on 16 vCPUs (AMD EPYC, Intel Xeon).", "RPBE single point on a slab, with a search for lower electronic states, 2 runs (80 to 88 atoms): 39 to 64 s each on 16 vCPUs (AMD EPYC).", "rev-vdW-DF2 force constants of an adsorbate by finite differences in the DFT code, 2 runs (88 atoms): 552 to 570 s each on 16 vCPUs (AMD EPYC, Intel Xeon)."]}